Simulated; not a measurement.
{"material": "amorphous Ga₅₀Hf₅₀ oxide", "nominal_atomic_percent": {"Ga": 18.18, "Hf": 18.18, "O": 63.64}, "how_its_cells_were_made": "The learned potential PET-MAD-S 1.6 cooled 6 melts of about 99 atoms (starting temperature 4100 to 4500 K) at 91 to 99 K/ps, with its pressure corrected to DFT's, to 45% of their starting temperature, and then to 300 K in a few ps. VASP, in r²SCAN+rVV10 without spin, then relaxed each glass's atoms and volume at 0 K. Springs kept the hot anions from pairing. So fast a quench leaves more disorder than a real glass has, and the composition may really crystallise or unmix.", "cell": "Number 4 of 6. One cell's values scatter about the glass's.", "atoms_in_the_cell": {"Ga": 18, "Hf": 18, "O": 63}, "structure": {"method": "A learned potential's quench, last relaxed in r²SCAN+rVV10 by our DFT code.", "cubic_cell_side_angstrom": 10.601, "positions_angstrom": {"Ga": [[7.09, 4.48, 10.27], [4.7, 0.93, 6.45], [6.83, 5.05, 4.46], [9.28, 6.43, 8.94], [9.37, 4.23, 4.95], [1.81, 1.95, 0.9], [1.11, 6.41, 0.61], [1.82, 9.69, 5.71], [6.08, 8.23, 0.59], [2.52, 9.45, 0.37], [7.99, 7.51, 6.35], [4.8, 10.25, 9.04], [6.29, 1.77, 0.51], [4.19, 3.79, 5.19], [9.39, 1.37, 10.27], [0.02, 7.31, 4.12], [1.86, 1.88, 5.88], [7.84, 9.51, 8.8]], "Hf": [[4.48, 4.21, 2.05], [9.14, 1.52, 6.95], [3.32, 7.61, 2.58], [7.82, 6.53, 2.03], [2.17, 7.63, 8.04], [6.98, 1.62, 3.88], [1.06, 4.84, 6.88], [9.42, 10.03, 4.18], [4.26, 5.95, 9.98], [4.44, 7.07, 6.19], [1.56, 4.68, 3.48], [9.47, 3.61, 1.93], [9.88, 8.91, 0.87], [5.76, 9.05, 4.09], [3.85, 0.95, 3.05], [1.32, 0.32, 8.53], [3.78, 2.9, 8.86], [6.8, 4.15, 7.24]], "O": [[9.88, 10.26, 2.33], [6.32, 8.01, 2.47], [0.25, 6.33, 7.91], [0.72, 4.91, 1.61], [5.36, 5.17, 5.83], [5.54, 10.34, 7.42], [8.02, 8.0, 0.61], [8.85, 1.22, 4.93], [9.6, 7.48, 2.53], [2.66, 0.37, 1.47], [1.02, 9.16, 7.47], [7.37, 3.37, 5.1], [6.11, 5.38, 2.85], [10.28, 1.51, 8.68], [1.55, 8.14, 1.37], [8.59, 5.13, 3.46], [3.54, 4.87, 3.8], [2.97, 1.21, 7.34], [6.25, 9.38, 9.77], [9.09, 8.13, 5.06], [3.06, 9.59, 9.15], [8.48, 5.03, 0.83], [0.72, 9.07, 4.42], [2.62, 0.67, 4.71], [8.23, 7.76, 8.16], [4.01, 9.52, 3.1], [6.1, 6.29, 0.18], [3.63, 4.06, 10.53], [2.3, 3.93, 8.05], [2.21, 3.56, 5.37], [3.28, 8.75, 6.35], [2.76, 2.82, 2.28], [0.76, 9.96, 10.26], [5.72, 0.97, 2.08], [5.0, 2.78, 3.75], [2.27, 1.76, 9.75], [1.71, 6.71, 3.43], [4.29, 7.08, 8.26], [8.05, 5.02, 8.74], [10.09, 3.5, 6.52], [8.05, 2.39, 2.48], [10.23, 7.09, 10.37], [4.85, 2.8, 6.72], [4.15, 8.33, 0.67], [5.45, 4.41, 8.8], [6.28, 8.02, 5.82], [5.98, 3.57, 0.87], [4.4, 7.37, 4.24], [10.54, 3.35, 3.65], [5.02, 1.39, 9.77], [7.89, 2.41, 10.39], [10.57, 2.22, 0.87], [0.56, 0.73, 6.38], [5.3, 0.46, 4.74], [0.21, 5.57, 4.99], [2.29, 6.58, 9.79], [7.54, 2.43, 7.61], [7.89, 5.64, 6.04], [7.45, 10.13, 3.76], [8.46, 10.33, 7.32], [2.5, 6.28, 6.52], [3.65, 5.96, 1.47], [8.78, 10.24, 10.27]]}}, "density": {"method": "The volume that VASP's r²SCAN+rVV10 gave after the learned potential's quench.", "known_error": "It was 4% from the measured density (root mean square) in 45 oxide glasses and dense films.", "g_per_cm3": 7.63}, "thermal_conductivity": {"method": "Calculated by the harmonic theory of Allen and Feldman, in r²SCAN+rVV10 without spin, by our plane-wave PAW DFT code. That relaxed the cell's atoms again at its volume, to 0.003 eV/Å, and found its force constants by perturbation theory, at 500 eV and Γ. They were interpolated to 4×4×4 wavevectors, with the long-ranged forces of the Born charges. A mode's diffusivity sums its couplings to the others by the heat flux, and we gave that sum's delta function a Gaussian's standard deviation of 1.1 meV, which is four spacings of the lower half of the modes. The modes have Bose–Einstein statistics, and the structure is frozen at every temperature. Anharmonicity, the long free paths of sound waves, any electrons' heat and a film's interfaces are left out.", "known_error": "It usually reads low, and it failed its check on films. For about 55 bulk oxide glasses at room temperature, it gave a median 0.8 of the measured value, and 0.65 to 1.1 for eight in ten. About a quarter of those were measured as diffusivities, which we multiplied by our own heat capacities. For 19 oxide and nitride films the median was 0.8 too, but that range was 0.5 to 1.6, and it predicted the changes between one laboratory's films no better than assuming none. In–Zn and In–Ga–Zn oxides read 0.45 to 0.75, and no oxide of Hf or Zr could be checked. Other temperatures are nearly unchecked, and the cold values can be much lower still, as Si₃N₄'s was at 100 K.", "at_300_k_w_per_m_k": 0.84, "along_x_y_and_z_at_300_k_w_per_m_k": [0.862, 0.817, 0.841], "by_temperature_w_per_m_k": {"100 K": 0.42, "150 K": 0.578, "200 K": 0.695, "250 K": 0.779, "300 K": 0.84, "400 K": 0.916, "500 K": 0.959, "600 K": 0.985}}, "dielectric_response": {"method": "Perturbation theory in r²SCAN+rVV10 by our DFT code, on a shifted 2×2×2 mesh, with the ions' part from the harmonic modes at Γ. One soft mode can dominate that part in a cell.", "known_error": "These weren't themselves checked against measurements. In 356 oxide cells both constants were a median 2% above those of a method in VASP, whose static constant erred by about 25% against measured oxides. That one was 1.6 to 1.8 times too high for five of nine films with much La or Zr, and only 0.4 to 0.6 of the four highest measured constants, those of Nb₂O₅, SrTa₂O₆, LaLuO₃ and a bismuth borate.", "electronic_dielectric_constant": 4.04, "static_dielectric_constant": 16.4, "mean_born_charges_e": {"Ga": 3.08, "Hf": 4.93, "O": -2.29}}, "run_times": ["r²SCAN+rVV10 relaxation, perturbation theory with a field and Allen–Feldman sums in our DFT code (99 atoms): 745 s on 16 vCPUs (AMD EPYC)."]}